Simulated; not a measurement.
{"formula": "La3AsS6", "space_group": "Cmc2_1", "property": "spontaneous polarisation and its reversal", "method": {"name": "r²SCAN+rVV10, with a search for a non-polar structure from which the Berry phase could be followed, at 0 K", "program": "The DFT code, with our own scripts for that search", "known_error": "In our tests on eight crystals a second program repeated the reference's energy within about 4 meV per atom, but those references all had sound paths to their crystals, and lay less than 200 meV per atom above them."}, "notes": ["The reference was relaxed with its symmetry held, and is given with its own axes, origin and order of sites.", "The search went on to far references, which take a large shear, or a shift of over 1.2 Å for some atom or 0.56 Å as a root mean square.", "Of six far references that were found, DFT was given only the two that a learned potential, PET-OMat, chose after relaxing each itself. No value here is the potential's.", "References were sought only in the crystal's primitive cell. An antipolar order that needs a larger cell wasn't tried, and could lie far lower, even below the crystal.", "The remaining notes are on the crystal's structure and ground state.", "The gap in r²SCAN+rVV10 is typically 20 to 30% too narrow, by our tests."], "caution": "Some of these results are doubtful; see the notes after them.", "structure": {"cell": {"a": 11.015, "b": 13.647, "c": 7.196}, "sites": [["La", "4a", 0, 0.103, 0], ["La", "8b", 0.1879, 0.3976, 0.0655], ["As", "4a", 0, 0.3217, 0.6349], ["S", "4a", 0, 0.2792, 0.2089], ["S", "4a", 0, 0.4722, 0.7977], ["S", "8b", 0.1586, 0.2445, 0.7728], ["S", "8b", 0.1621, 0.0202, 0.2825]], "relaxed_in": "r²SCAN+rVV10", "starting_structure": "a calculated one from the Alexandria database"}, "values": {"spontaneous_polarisation_μC_per_cm2": null, "switching_barrier_upper_bound_meV_per_atom": null, "polar_well_depth_upper_bound_meV_per_atom": null, "ideal_switching_field_upper_bound_MV_per_cm": null, "reference_energy_above_the_crystal_meV_per_atom": 168, "reference_structure": {"space_group": "C2/c", "cell": {"a": 10.749, "b": 14.081, "c": 6.915, "beta": 91.53}, "sites": [["La", "4e", 0, 0.3966, 0.25], ["La", "8f", 0.1916, 0.1051, 0.2595], ["As", "4e", 0, 0.8308, 0.25], ["S", "4a", 0, 0, 0], ["S", "4c", 0.25, 0.25, 0], ["S", "8f", 0.0991, 0.2571, 0.5302], ["S", "8f", 0.159, 0.4951, 0.9946]]}}, "ground_state": {"method": "r²SCAN+rVV10", "program": "dft", "energy_above_hull_meV_per_atom": 69, "magnetic_order": "none"}, "notes_on_the_results": {"notes": ["No polarisation or barrier is given. The reference is a non-polar structure halfway to the reversed crystal, but it has no gap, or one under 0.15 eV, in r²SCAN+rVV10 (whose gaps are usually too narrow). Each atom is taken straight to a nearby place of its kind in the reversed copy, so routes on which a group turns far, and most on which layers slide, aren't tried.", "With no path to it, a reference this high says little of how firmly the crystal is polar, and no depth is given for the polar well.", "A far one, in space group P2_1/m, lies 97.7 meV per atom above the crystal. It gives no polarisation, since it has no gap, or one under 0.15 eV, in r²SCAN+rVV10 (whose gaps are usually too narrow).", "A far one, in space group Cmcm, lies 177 meV per atom above the crystal. It gives no polarisation, since it has no gap, or one under 0.15 eV, in r²SCAN+rVV10 (whose gaps are usually too narrow)."]}, "run_times": {"this_property": ["r²SCAN+rVV10 relaxation, 6 runs (20 atoms): from 16 s (16 k-points, 10 steps) to 37 s (80 k-points, 9 steps) on 16 vCPUs (AMD EPYC), summing to 2.5 min.", "r²SCAN+rVV10 single point, 3 runs (20 atoms): from 15 s (180 k-points) to 24 s (192 k-points) on 16 vCPUs (AMD EPYC), summing to 60 s.", "r²SCAN+rVV10 single point with band energies, 2 runs (20 atoms, 90 k-points): 17 s (bands at 5 k-points) and 58 s (bands at 154 k-points) on 16 vCPUs (AMD EPYC).", "The learned potential PET-OMat, screening of polarisation-switching paths (20 atoms, 6 paths): 21 s on 4 vCPUs (Intel Xeon).", "Together these used 77 vCPU-minutes."]}}